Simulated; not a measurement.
{"formula": "Ca2Ir4ZnAs3", "space_group": "P-4m2", "property": "plasma frequency and Fermi velocity", "method": {"name": "r²SCAN", "program": "The DFT code and BoltzTraP2 26.3.1", "known_error": "In our tests on 28 metals, its plasma frequencies missed the measured ones by 13% in the median and were mostly too high, most of all in the magnets Fe and FeSn, at 1.7 and 2.6 times the measured."}, "notes": ["BoltzTraP2 interpolated the bands from 126 irreducible k-points. The sums over the Fermi surface are at 300 K, without spin–orbit coupling. The plasma frequency is Drude's, unscreened. All electrons are taken to have one mean free path λ, which isn't calculated. Correlations that make electrons heavier are left out."], "structure": {"cell": {"a": 4.156, "c": 10.247}, "sites": [["Ca", "2g", 0, 0.5, 0.2547], ["Ir", "1a", 0, 0, 0], ["Ir", "1b", 0.5, 0.5, 0], ["Ir", "2g", 0, 0.5, 0.6331], ["Zn", "1c", 0.5, 0.5, 0.5], ["As", "1d", 0, 0, 0.5], ["As", "2g", 0, 0.5, 0.8637]], "relaxed_in": "r²SCAN", "starting_structure": "a calculated one from the Alexandria database"}, "values": {"plasma_frequency_eV": 3.34, "rms_fermi_velocity_1e5_m_per_s": 4.02, "resistivity_times_mean_free_path_1e-16_ohm_m2": 20.6, "lowest_plasma_frequency_eV": 2.72, "highest_plasma_frequency_eV": 3.61, "resistivity_times_mean_free_path_along_best_axis_1e-16_ohm_m2": 18.0, "resistivity_times_mean_free_path_along_worst_axis_1e-16_ohm_m2": 28.9}, "ground_state": {"method": "r²SCAN", "program": "dft", "energy_above_hull_meV_per_atom": 33, "magnetic_order": "none"}, "notes_on_the_results": {"notes": ["The plasma frequency is 3.61 eV in the ab plane and 2.72 along c, with a root mean square of 3.34. On their own k-mesh, these sums have 0.47 states per eV and atom at the Fermi level.", "The resistivity times λ is 18.0 × 10⁻¹⁶ Ω m² in the ab plane and 28.9 along c, with a harmonic mean of 20.6."]}, "run_times": {"this_property": ["r²SCAN single point with band energies (10 atoms, 256 k-points, bands at 50 k-points): 36 s on 4 vCPUs (AMD EPYC).", "r²SCAN single point with band energies, 2 runs (10 atoms, 256 k-points): 15 s (bands at 126 k-points) and 30 s (bands at 320 k-points) on 16 vCPUs (AMD EPYC).", "BoltzTraP2, band interpolation and Boltzmann transport, 2 runs (10 atoms, 6 bands): 3 s (50 irreducible k-points) and 3 s (126 irreducible k-points) on 4 vCPUs (Intel Xeon).", "Together these used 15 vCPU-minutes."]}}